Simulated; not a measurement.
{"formula": "LaYS2", "space_group": "R3m", "property": "band gap", "method": {"name": "HSE06, without phonons or spin–orbit coupling", "program": "dft", "known_error": "In our tests HSE06 closed several narrow gaps, of up to 0.3 eV, and an optical one of 0.75 eV. A zero can also be false where the real crystal has a lower symmetry."}, "notes": ["The calculation keeps the crystal's symmetry, so it could miss a gap that needs orbitals or charges to order, or atoms to pair."], "structure": {"cell": {"a": 3.953, "c": 20.988}, "sites": [["La", "3a", 0, 0, 0], ["Y", "3a", 0, 0, 0.1773], ["S", "3a", 0, 0, 0.5805], ["S", "3a", 0, 0, 0.7632]], "relaxed_in": "r²SCAN", "starting_structure": "a calculated one from the Alexandria database"}, "values": {"band_gap_eV": 0.0}, "ground_state": {"method": "r²SCAN", "program": "dft", "energy_above_hull_meV_per_atom": 58, "band_gap_eV": 0.0, "magnetic_order": "none"}, "notes_on_the_results": {"notes": ["The valence and conduction bands overlap, by at least 0.46 eV.", "The remaining notes are on the crystal's structure and ground state.", "The crystal lies 58 meV per atom above another structure of this formula, one built by analogy with a form of LaTmS₂, in space group R-3m."]}, "run_times": {"this_property": ["HSE06 single point with band energies (4 atoms, 196 k-points, bands at 5 k-points): 25 s on 16 vCPUs (Intel Xeon)."]}}